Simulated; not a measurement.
{"formula": "In2Te3", "space_group": "I4_1md", "property": "Seebeck coefficient against doping and temperature", "of": {"carriers": "electrons"}, "method": {"name": "Boltzmann equation at a constant relaxation time, on r²SCAN's bands with spin–orbit coupling and without rVV10", "program": "The DFT code and BoltzTraP2 26.3.1", "known_error": "In our only tests with gaps over 1 eV in r²SCAN, on three oxides and TiCoSb, whose gaps reach 2.2 eV, it fell short of all 14 measured coefficients, typically by a third."}, "notes": ["BoltzTraP2 interpolated the bands from 129 k-points that symmetry leaves distinct, and misses further points near the edges by about 1 meV.", "Each mass is that of one parabolic band with as many electrons and the same conductivity or Seebeck coefficient.", "The values without an axis are for grains of all orientations side by side.", "While one sign of carrier conducts, the coefficient depends on how the relaxation time changes with energy, and not on its length. The second set of values has scattering in proportion to the density of states, which in doped crystals missed measurements by more, nearly always falling short, and sometimes had the wrong sign.", "The highest power factor is sought among the dopings of 10¹⁷ to 10²¹ per cm³ that give the coefficient the carriers' own sign, and leave the Fermi level within 0.5 eV of the gap.", "Doping only moves the Fermi level in the static crystal's bands, which is crude at 10²¹ per cm³. Phonon drag and polarons are left out, and whether the crystal can be so doped or so heated isn't calculated.", "The remaining notes are on the crystal's structure and ground state.", "The gap in r²SCAN+rVV10 is typically 20 to 30% too narrow, by our tests.", "With spin–orbit coupling a gap in r²SCAN+rVV10 is usually too narrow, so it needn't be nearer the real one than the gap without."], "caution": "Some of these results are doubtful; see the notes after them.", "structure": {"cell": {"a": 8.071, "c": 12.424}, "sites": [["In", "8b", 0, 0.2342, 0], ["Te", "4a", 0, 0, 0.6119], ["Te", "8b", 0, 0.2385, 0.2251]], "relaxed_in": "r²SCAN+rVV10", "starting_structure": "a calculated one from the Alexandria database"}, "values": {"net_doping_per_cm3": [1e+18, 1e+19, 1e+20, 1e+21], "seebeck_coefficient_microvolt_per_K": {"300 K": [-508, -312, -138, -41], "600 K": [-610, -413, -224, -72], "900 K": [-665, -468, -274, -98]}, "seebeck_coefficient_with_scattering_by_density_of_states_microvolt_per_K": {"300 K": [-448, -254, -82, 0], "600 K": [-537, -339, -150, -16], "900 K": [-590, -396, -202, -43]}, "seebeck_coefficient_by_axis_microvolt_per_K": {"a": {"300 K": [-508, -313, -138, -45], "600 K": [-612, -415, -226, -78], "900 K": [-668, -472, -277, -103]}, "c": {"300 K": [-507, -311, -138, -32], "600 K": [-607, -409, -220, -59], "900 K": [-658, -461, -266, -87]}}, "conductivity_over_relaxation_time_1e18_per_ohm_m_s": {"300 K": [0.059, 0.59, 5.5, 35], "600 K": [0.048, 0.48, 4.5, 30], "900 K": [0.038, 0.38, 3.6, 26]}, "conductivity_over_relaxation_time_by_axis_1e18_per_ohm_m_s": {"a": {"300 K": [0.06, 0.6, 5.6, 36], "600 K": [0.049, 0.49, 4.6, 31], "900 K": [0.039, 0.39, 3.7, 27]}, "c": {"300 K": [0.058, 0.57, 5.3, 33], "600 K": [0.046, 0.46, 4.3, 27], "900 K": [0.035, 0.35, 3.3, 22]}}, "undoped_seebeck_coefficient_microvolt_per_K": {"900 K": -102}, "undoped_seebeck_coefficient_with_scattering_by_density_of_states_microvolt_per_K": {"900 K": 300}, "undoped_seebeck_coefficient_by_axis_microvolt_per_K": {"a": {"900 K": -11}, "c": {"900 K": -392}}, "undoped_conductivity_over_relaxation_time_1e18_per_ohm_m_s": {"900 K": 0.0021}, "undoped_conductivity_over_relaxation_time_by_axis_1e18_per_ohm_m_s": {"a": {"900 K": 0.0024}, "c": {"900 K": 0.0015}}, "undoped_carriers_of_each_sign_per_cm3": {"900 K": 2.9e+16}, "fermi_level_above_the_conduction_band_bottom_eV": {"300 K": [-0.09, -0.03, 0.06, 0.22], "600 K": [-0.24, -0.12, 0.01, 0.2], "900 K": [-0.42, -0.24, -0.06, 0.18]}, "conductivity_mass_in_electron_masses": {"300 K": [0.47, 0.48, 0.51, 0.82], "600 K": [0.58, 0.59, 0.62, 0.94], "900 K": [0.75, 0.75, 0.78, 1.1]}, "seebeck_mass_in_electron_masses": {"300 K": [1.1, 1.1, 1.2, 1.4], "600 K": [1.2, 1.2, 1.3, 1.2], "900 K": [1.3, 1.3, 1.3, 1.2]}, "highest_power_factor_over_relaxation_time_1e10_W_per_m_K2_s": {"300 K": 11, "600 K": 26, "900 K": 35}, "doping_at_that_power_factor_per_cm3": {"300 K": 1e+20, "600 K": 3e+20, "900 K": 3e+20}, "seebeck_coefficient_at_that_power_factor_microvolt_per_K": {"300 K": -118, "600 K": -155, "900 K": -177}, "gap_of_these_bands_eV": 1.31}, "ground_state": {"method": "r²SCAN+rVV10", "program": "dft", "energy_above_hull_meV_per_atom": 39, "magnetic_order": "none"}, "notes_on_the_results": {"notes": ["The bands have a gap of 1.31 eV, against a gap of 1.52 eV without spin–orbit coupling.", "Within 0.3 eV of their bottom, the conduction bands have minima at the zone-boundary point k = (0.5, 0, 0.5) (4 valleys), at Γ (one valley, 0.12 eV higher), at Γ (one valley, 0.20 eV higher) and at Γ (one valley, 0.22 eV higher). Here k is in the reciprocal axes of the conventional cell. Valleys with a barrier of under 15 meV between them count as one.", "The undoped values hang on the gap, and the coefficient above all on the assumption that electrons and holes have the same relaxation time. At 900 K the two sets disagree even in its sign, so the bands alone don't settle it. At 900 K they hold only for a perfect crystal, since a real one's defects can outnumber so few carriers. At 300 and 600 K the gap is too wide for the sums to give them.", "The remaining notes are on the crystal's structure and ground state.", "The crystal lies 39 meV per atom above another structure of this formula, one from our own calculations in space group Cc."]}, "run_times": {"this_property": ["r²SCAN single point, 2 runs (10 atoms): 11 s (3×3×3 k-mesh) and 19 s (5×5×5 k-mesh) on 4 vCPUs (AMD EPYC).", "r²SCAN single point with band energies, 2 runs (10 atoms, 3×3×3 k-mesh): 14 s (bands at 8 k-points) and 30 s (bands at 37 k-points) on 4 vCPUs (AMD EPYC).", "r²SCAN+SOC single point with band energies, 3 runs (10 atoms, 3×3×3 k-mesh): from 21 s (bands at 18 k-points) to 54 s (bands at 81 k-points) on 16 vCPUs (AMD EPYC), summing to 1.9 min.", "BoltzTraP2, band interpolation and Boltzmann transport (10 atoms, 16 bands, 129 irreducible k-points): 4 s on 4 vCPUs (AMD EPYC).", "BoltzTraP2, band interpolation and search for valleys (10 atoms, 16 bands, 129 irreducible k-points): 2 s on 4 vCPUs (AMD EPYC).", "Together these used 36 vCPU-minutes."]}}